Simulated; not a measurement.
{"step": "MoOCl4* + SiH3* → MoOCl3* + SiH3Cl*", "face": "tetragonal MoSi₂(110)", "about": "Part of a network of reactions for the thermal atomic layer deposition of MoSi2 on itself. The slab was cut from the crystal at rev-vdW-DF2's lattice (a = 3.215, c = 7.867 Å), and is 6.8 Å thick, with its lowest 50% of atoms held and Mo and Si outermost. In rev-vdW-DF2 its surface energy is 8% above that of the lowest face that was tried, (112), at chemical potentials midway between those of the film's equilibria with its two neighbouring solids. In rev-vdW-DF2's tests of this slab with Cl, CO and an adatom, a finer k-mesh than the energies' moved an energy of adsorption by up to 0.005 eV (0.2%), a wider cell (where the site was the same) by 0.007 eV (0.3%), and more held layers by 0.04 eV (2.1%), where the percentages are of those energies' mean size. The film is taken to be this form of the crystal, though it may grow in another, or be amorphous.", "method": "Plane-wave PAW DFT in our DFT code. rev-vdW-DF2 made the structures and vibrations, from starts that learned potentials proposed, and r²SCAN+rVV10, optB88-vdW and RPBE are single points on those structures. optB88-vdW is close kin to rev-vdW-DF2, so their agreement shows little, and RPBE has no dispersion, so it binds large fragments too weakly. A star marks what is adsorbed. Each fragment is alone in its cell on a clean face, where a film that grows is crowded and rough. Energies are electronic, with no zero-point energy unless they say so. The slab is Mo28Si56, with its lowest 42 atoms held, in a cell of 1.25 nm² by 25 Å, with a dipole correction. Its k-mesh is 2×2 shifted for structures and 3×3 for energies, which are extrapolated from a Gaussian smearing of 0.2 eV. Each energy had a search for lower electronic states. rev-vdW-DF2's also tested for a magnet, and the other methods have spin only where it found one. Wavenumbers are with the slab held still, so by the reduced mass the stretch of a bond to one of its atoms is too low, by up to about half where that atom is much the lighter. Reactants and products are each at their lowest found, and apart, from runs that aren't among those timed here. For a metal complex that any cycle doses, a whole silane, H2, O2, O3 and N2O, that is only among the forms in which it lands from the gas. Atoms count as bonded within 1.22 times the sum of their covalent radii plus 0.1 Å, and hollows of different stacking aren't told apart.", "search": "The learned potential PET-MAD began 18 scans and 40 guesses with the bonds half made, and refined the lowest, which it also tried at 24 other places. Another learned potential climbed from 32 copies of the lowest tops. DFT tried 1 of the lowest paths, and a lower one may exist. Moves between sites and conformers are taken to be faster than the step. One calculator jumped between all these structures, which is the likely cause of any warning on its trajectory's energy.", "known_errors": ["Against 15 barriers of small molecules on Ru, Rh, Ir and NiAl, derived from measurements (three are those of functionals that match molecular beams, one of them RPBE), the mean absolute error was 0.41 eV (46% of the mean size) in rev-vdW-DF2, 0.50 (55%) in r²SCAN+rVV10, 0.35 (39%) in optB88-vdW and 0.16 (18%) in RPBE. On average rev-vdW-DF2 put the 7 from the gas 0.56 eV (77%) too low, the 5 splittings on the surface 0.29 eV (31%) too low and the 3 recombinations 0.28 eV (22%) too high. In rev-vdW-DF2, 29 differences between them of over 0.2 eV (0.87 on average) were 58% off, and 86% had the right sign. So rev-vdW-DF2 missed our pass mark (0.2 eV and 25%, with differences under 50% off and 85% right in sign). RPBE met it. Trends between faces are barely tested. No measured case had a halogen, a precursor or a large ligand, or was on Mo or a silicide.", "In all 26 whole reactions that were checked against tabulated enthalpies (of metal halides, carbonyls and RuO₄), all four methods put the way from the gaseous precursor to the film too far uphill, by a mean 1.6 to 1.9 eV a molecule (47% to 57% of the mean size). Their spread doesn't show this error, and how it's shared among the steps is unknown.", "A random 162 steps were searched again on PET-MAD alone, about three times as hard and from another seed. In rev-vdW-DF2 its top was over 0.1 eV lower (about 14% of a typical barrier) in 24, and that much higher in 11. Only 10 of the lower ones were converged saddles that lead to the products, and those were at most 0.5 eV lower.", "As a test of the program alone, VASP made r²SCAN+rVV10 single points on the same structures for 1099 steps of smaller fragments without spin. Its barriers differed from our DFT code's by a mean 0.004 eV (0.6% of their mean size), and by at most 0.03."], "outcome": "The top is a saddle that was converged on DFT's forces, with a negative curvature along its mode. DFT relaxations from its two sides gave the structures before and after it. Those could stop at 0.05 eV/Å, so either may be a shelf and no true minimum.", "top_above_the_reactants_eV": {"rev-vdW-DF2": 0.31, "r²SCAN+rVV10": 0.28, "optB88-vdW": 0.32, "RPBE": 0.34, "range": "0.06 eV, 19% of their mean size (0.04 eV without RPBE)"}, "reaction_energy_eV": {"rev-vdW-DF2": -0.64, "r²SCAN+rVV10": -0.69, "optB88-vdW": -0.61, "RPBE": -0.53, "range": "0.16 eV, 26% of their mean size (0.08 eV without RPBE)", "signs": "agree"}, "rates": {"about": "By transition-state theory, at kT/h over the highest in free energy of the top and the two sides, with no tunnelling, diffusion or count of equivalent paths. Where two fragments meet, a constant is per site, and is to be multiplied by both coverages. The adsorbate's atoms vibrate harmonically on a rigid slab, with imaginary modes and those under 50 cm⁻¹ raised to that, which understates the entropy of what is loosely bound.", "°C": [200, 300, 400], "forward": {"rev-vdW-DF2_zero_point_change_to_the_top_eV": 0.0, "rev-vdW-DF2_prefactor_over_the_top_at_300_°C_per_s": "5.6e+12", "log10_rate_constant_per_s": {"rev-vdW-DF2": [9.4, 10.0, 10.4], "r²SCAN+rVV10": [9.7, 10.2, 10.6], "optB88-vdW": [9.3, 9.9, 10.3], "RPBE": [9.1, 9.7, 10.2], "range": [0.6, 0.5, 0.4], "range_without_RPBE": [0.4, 0.3, 0.3]}}, "backward": {"rev-vdW-DF2_zero_point_change_to_the_top_eV": -0.01, "rev-vdW-DF2_prefactor_over_the_top_at_300_°C_per_s": "5.5e+12", "log10_rate_constant_per_s": {"rev-vdW-DF2": [2.6, 4.4, 5.7], "r²SCAN+rVV10": [2.5, 4.3, 5.6], "optB88-vdW": [2.8, 4.6, 5.8], "RPBE": [3.6, 5.2, 6.3], "range": [1.1, 0.9, 0.7], "range_without_RPBE": [0.3, 0.3, 0.2]}}}, "in_rev-vdW-DF2": {"apart": {"MoOCl4*": "Mo to 2 Mo and 2 Si; Cl to 1 Mo; Cl to 1 Mo and 1 Si (×2); O to 1 Mo", "SiH3*": "Si to 1 Mo and 1 Si; H to 1 Mo", "MoOCl3*": "Mo to 2 Mo and 2 Si; Cl to 1 Mo (×3); O to 1 Mo", "SiH3Cl*": "Si to 1 Mo; H to 1 Mo; Cl to 1 Mo"}, "along_the_path": {"before": {"eV_against_the_top_on_the_structures_mesh": -0.16, "parting_Mo1–Cl3_Å": 2.54, "forming_Cl3–Si7_Å": 3.16, "bonded": "Mo to 2 Mo and 2 Si; Cl to 1 Mo; Cl to 1 Mo and 1 Si (×2); O to 1 Mo; Si to 1 Mo and 2 Si; H to 1 Mo"}, "top": {"eV_against_the_top_on_the_structures_mesh": 0.0, "parting_Mo1–Cl3_Å": 3.01, "forming_Cl3–Si7_Å": 2.77, "bonded": "Mo to 2 Mo and 2 Si; Cl to 1 Mo; Cl to 1 Mo and 1 Si (×2); O to 1 Mo; Si to 1 Mo and 2 Si; H to 1 Mo"}, "after": {"eV_against_the_top_on_the_structures_mesh": -0.12, "parting_Mo1–Cl3_Å": 3.6, "forming_Cl3–Si7_Å": 2.34, "bonded": "Mo to 2 Mo and 2 Si; Cl to 1 Mo; Cl to 1 Mo and 1 Si (×2); O to 1 Mo; Si to 1 Mo; H to 1 Mo"}}, "at_the_top": {"bonds_to_the_slab_Å": {"Mo1–Si(s)": [2.56, 2.56], "Mo1–Mo(s)": [2.95, 3.27], "Cl3–Mo(s)": [2.49], "Cl4–Si(s)": [2.72], "Cl4–Mo(s)": [2.82], "Cl5–Si(s)": [2.71], "Cl5–Mo(s)": [2.83], "O6–Mo(s)": [2.06], "Si7–Mo(s)": [2.51], "Si7–Si(s)": [2.88, 2.89], "H9–Mo(s)": [1.86]}, "own_bonds_Å": {"Mo1–Cl2": 2.35, "Mo1–Cl4": 2.52, "Mo1–Cl5": 2.52, "Mo1–O6": 1.79, "Si7–H8": 1.49, "Si7–H9": 1.67, "Si7–H10": 1.49}, "bader_charge_e": -1.51, "bader_charges_e": {"Mo1": 1.48, "Cl2": -0.5, "Cl3": -0.59, "Cl4": -0.53, "Cl5": -0.53, "O6": -0.86, "Si7": 1.8}, "work_function_eV": {"clean": 4.45, "with_it": 5.56}, "d_band_centre_of_the_bonded_atoms_when_clean_eV": -0.11, "largest_move_of_a_slab_atom_Å": 0.15, "wavenumbers_cm-1": "99i 60 68 81 100 100 104 122 140 143 167 175 190 226 234 241 248 274 354 383 436 455 653 685 695 906 1228 1429 2132 2150", "structure_Å": "Mo1 0.00 0.00 2.12; Cl2 0.04 0.24 4.46; Cl3 0.57 2.94 2.39; Cl4 -2.42 0.67 2.40; Cl5 2.49 -0.29 2.40; O6 -0.35 -1.76 2.03; Si7 1.10 5.66 2.20; H8 2.28 5.32 3.05; H9 1.42 7.24 1.78; H10 -0.12 5.80 3.05; Si(s) 1.35 -0.02 -0.05; Si(s) -1.25 0.48 -0.05; Mo(s) 0.46 2.41 -0.04; Mo(s) -0.39 -2.00 -0.02; Mo(s) -3.79 0.87 -0.06; Mo(s) 3.86 -0.55 -0.07; Si(s) 2.25 4.37 -0.10; Si(s) -0.47 4.88 -0.10; Mo(s) 1.31 6.79 -0.03"}}, "run_times": ["a search for a fragment's poses with the learned potential PET-MAD (90 atoms): 1,069 s on 16 vCPUs (Intel Xeon).", "a search for a step's saddles with the learned potential PET-MAD (94 atoms): 1,884 s on 16 vCPUs (Intel Xeon).", "rev-vdW-DF2 search for a saddle and its ends in our DFT code, with the learned potential PET-MAD choosing the steps (94 atoms): 724 s on 16 vCPUs (Intel Xeon).", "rev-vdW-DF2 relaxation of a slab in our DFT code (84 atoms): 23 s on 16 vCPUs (AMD EPYC).", "rev-vdW-DF2 single point on a slab in our DFT code, with a search for lower electronic states, 3 runs (84 to 94 atoms): 23 to 619 s each on 16 vCPUs (AMD EPYC, Intel Xeon).", "r²SCAN+rVV10 single point on a slab in our DFT code, with a search for lower electronic states, 2 runs (84 to 94 atoms): 89 to 176 s each on 16 vCPUs (AMD EPYC).", "optB88-vdW single point on a slab in our DFT code, with a search for lower electronic states, 2 runs (84 to 94 atoms): 34 to 160 s each on 16 vCPUs (AMD EPYC, Intel Xeon).", "RPBE single point on a slab in our DFT code, with a search for lower electronic states, 2 runs (84 to 94 atoms): 37 to 106 s each on 16 vCPUs (AMD EPYC, Intel Xeon).", "searches for saddles and their ends with a learned potential, and not DFT (94 atoms): 24 s on one shared H100.", "rev-vdW-DF2 force constants of an adsorbate by finite differences in our DFT code, 2 runs (94 atoms): 373 to 546 s each on 16 vCPUs (AMD EPYC)."]}